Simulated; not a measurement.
{"formula": "CaPdGa2Si", "space_group": "Cmcm", "property": "orbital make-up of the electronic states", "method": {"name": "r²SCAN, with Löwdin's projections of the states", "program": "our DFT code", "known_error": "In our tests on 61 crystals, our DFT code and VASP agreed within 0.05 eV on a centre and 1 point on a share nine times in ten, but another choice of orbitals often changes a share by 10 to 60% of itself, and typically moves a centre by 0.1 eV, or by 0.3 for an early metal's d and 0.7 for a metal's p."}, "notes": ["Our DFT code projects the states on free atoms' orbitals, made orthogonal by Löwdin's method, and our own script averages over energy, so counts and shares are approximate.", "A shell's centre is the mean energy of the middle 80% of its filled states, over all its element's atoms, and its marks are the means around their 10% and 90% points. Its count includes its share of the bonds, so a formally empty shell has one too.", "Energies are from the Fermi level, and states are counted down to −12 eV, or −17 for Ga 4s, Ga 4p and Si 3p. A shell may have gaps between its marks, so its centre is a mean and needn't be a level. Weight in a distant band can pull a mark far out, and the centre too.", "Densities of states are of both spins, and are converged to about 5%, except beside narrow peaks and in dips. Those at the Fermi level are averaged over about 0.1 eV, so beside a steep edge they take in its tail.", "The rest of the states lies in shells that aren't named, such as most elements' outer s, or in no orbital, as between the atoms. Most metals' empty p shells aren't projected on, so their neighbours' counts and shares take in part of that weight.", "The empty d shell of Ca is projected on for the shares, and not for the counts.", "The d shell of Ca is wide enough to take in part of the neighbours' states, so its weight at the Fermi level can be too high."], "values": {"filled_shells": {"Pd 4d": {"electrons_per_atom": 9.3, "centre_eV": -3.9, "lower_mark_eV": -5.3, "upper_mark_eV": -2.4}, "Ga 4s": {"electrons_per_atom": 1.2, "centre_eV": -6.73, "lower_mark_eV": -10.8, "upper_mark_eV": -1.9}, "Ga 4p": {"electrons_per_atom": 2.3, "centre_eV": -3.89, "lower_mark_eV": -9.0, "upper_mark_eV": -0.9}, "Si 3p": {"electrons_per_atom": 3.1, "centre_eV": -3.55, "lower_mark_eV": -7.3, "upper_mark_eV": -1.0}}, "states_at_the_fermi_level_per_eV_per_atom": 0.3, "mean_states_per_eV_per_atom_in_ranges_from_the_fermi_level": {"−1.5 to 0 eV": 0.29, "−0.3 to 0 eV": 0.28, "0 to 0.3 eV": 0.27, "0 to 1.5 eV": 0.29}, "shares_at_the_fermi_level_percent": {"Ga 4p": 33, "Si 3p": 18, "Ca 3d": 15, "Pd 4d": 14, "Ga 4s": 9, "the rest": 11}, "states_at_the_fermi_level_per_eV_per_atom_of_its_element": {"Ca 3d": 0.22, "Pd 4d": 0.2, "Ga 4s": 0.071, "Ga 4p": 0.25, "Si 3p": 0.28}}, "structure": {"cell": {"a": 6.37, "b": 10.147, "c": 5.713}, "sites": [["Ca", "4c", 0, 0.2336, 0.25], ["Pd", "4c", 0, 0.8909, 0.25], ["Ga", "8e", 0.2799, 0, 0], ["Si", "4c", 0, 0.6568, 0.25]], "relaxed_in": "r²SCAN", "starting_structure": "a calculated one, made by putting other elements into a structure from the Materials Project or the Crystallography Open Database and relaxing it with the learned potential PET-OMat"}, "ground_state": {"method": "r²SCAN", "program": "our DFT code", "energy_above_hull_meV_per_atom": 0, "magnetic_order": "none"}, "notes_on_the_results": {"notes": ["Within 1.5 eV of the Fermi level the density of states, per eV and atom and averaged over about 0.1 eV, is highest (0.45) at the lower end of that range. Within 1.5 eV of the Fermi level it is lowest (0.21) at −0.65 eV."]}, "run_times": {"this_property": ["Our DFT code, r²SCAN single point with density of states, 2 runs (10 atoms, 294 k-points, 12×12×12 k-mesh for the density of states): 30 s each on 16 vCPUs (AMD EPYC).", "Of these, the runs added for the analysis of the shells (methods run: r²SCAN) used 8.0 vCPU-minutes.", "Of these, the runs added for the analysis of the Fermi level (methods run: r²SCAN) used 8.0 vCPU-minutes.", "A calculation may also rest on runs that weren't added for it."]}}